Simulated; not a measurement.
{"formula": "Cu3(TeO3)2F2", "space_group": "C2/m", "property": "band gap", "method": {"name": "HSE06, without phonons or spin–orbit coupling, but for the values that name the coupling", "program": "dft", "known_error": "In our tests on nine magnetic oxides of copper, HSE06's gap was always wider than the measured one, by 1.4 eV on average."}, "notes": ["Whether the gap is direct is judged in the zone of the magnetic cell, which is twice as large as the crystal's primitive cell and folds its bands.", "Excitations within a partly filled d shell can absorb light far below this gap.", "That is with the moments along c, and is only an estimate, since a magnet's band edges may be other states in the two methods.", "The remaining notes are on the crystal's structure and ground state.", "r²SCAN binds monovalent Cu in oxides too weakly against divalent Cu and the metal, by about 0.1 eV for each Cu atom in our test against measurement. So it makes Cu₂O unstable against CuO and Cu, though the real one is stable.", "r²SCAN+rVV10 can choose the wrong magnetic order, or give one to a crystal that really has none."], "structure": {"cell": {"a": 9.394, "b": 6.219, "c": 6.619, "beta": 105.11}, "sites": [["Cu", "2a", 0, 0, 0], ["Cu", "4i", 0.3989, 0, 0.1588], ["Te", "4i", 0.1764, 0, 0.6824], ["O", "4i", 0.3661, 0, 0.8503], ["O", "8j", 0.0889, 0.1957, 0.8403], ["F", "4i", 0.3215, 0, 0.3977]], "relaxed_in": "r²SCAN+rVV10", "starting_structure": "a calculated one from the Open Quantum Materials Database"}, "values": {"band_gap_eV": 3.15, "gap_type": "indirect", "least_direct_gap_eV": 3.21, "band_gap_with_spin_orbit_eV": 3.12, "sizes_of_the_largest_moments_within_atomic_spheres_μB": {"Cu": 0.77}}, "ground_state": {"method": "r²SCAN+rVV10", "program": "dft", "energy_above_hull_meV_per_atom": 88, "band_gap_eV": 1.23, "band_gap_with_spin_orbit_eV": 1.21, "magnetic_order": "antiferromagnetic"}, "notes_on_the_results": {"notes": ["The gap with spin–orbit coupling is HSE06's, less the 0.03 eV that the coupling takes from the gap in r²SCAN+rVV10 on this structure."]}, "run_times": {"this_property": ["HSE06 single point with band energies (26 atoms, 24 k-points, bands at 5 k-points, spin-polarised): 51 s on 16 vCPUs (AMD EPYC)."]}}